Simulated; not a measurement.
{"formula": "Sc2(SeO3)3", "space_group": "P6_3/m", "property": "point defect", "of": {"defect": "Zr on Sc's site"}, "method": {"name": "HSE06 supercell at one k-point, with the atoms held where r²SCAN left them after a search in PBEsol, and corrected for its size", "program": "VASP 6.6.1, with our DFT code for the band gap and the permittivities, and pydefect 0.10.1 for the correction"}, "notes": ["Charges from +1 to −1 were calculated, in a supercell of 84 atoms whose images lie 11.2 Å apart. There, at one mean-value k-point, away from Γ, VASP relaxed twelve defect structures with PBEsol, and then, with r²SCAN, the best at each charge that the defect held. A relaxation stops, often at its first step in the second functional, once it is predicted to gain under 4 meV more in the first or 8 meV in the second, and that gain is counted. One that runs out of steps may have up to 50 meV left. The size correction (after Kumagai and Oba) uses a static permittivity of 7.5 to 9.1 by axis.", "Where Zr has a partly filled d or f shell, its levels are less sure, since its structures and spins come from semilocal functionals, and a hybrid too can misplace such a shell.", "Each charge's spin was chosen at a k-point that splits degenerate levels, and in PBEsol unless another came close there, so a higher one may be the true one. Only the nearest neighbours are listed, so longer bonds may be left out.", "The remaining notes are on the crystal's structure and ground state.", "The gap in r²SCAN is typically 20 to 30% too narrow, by our tests."], "caution": "Some of these results are doubtful; see the notes after them.", "structure": {"cell": {"a": 8.187, "c": 7.671}, "sites": [["Sc", "4f", "1/3", "2/3", 0.0449], ["Se", "6h", 0.3018, 0.0319, 0.25], ["O", "6h", 0.1275, 0.509, 0.25], ["O", "12i", 0.1678, 0.7489, 0.5783]], "relaxed_in": "r²SCAN", "starting_structure": "a measured one from the Crystallography Open Database"}, "values": {"host_band_gap_eV": 5.71, "stable_charges": [1, -1], "transition_levels": [{"charges": "+1/-1", "above_valence_band_eV": 4.1, "below_conduction_band_eV": 1.61}]}, "ground_state": {"method": "r²SCAN", "program": "our DFT code", "energy_above_hull_meV_per_atom": 0, "magnetic_order": "none"}, "notes_on_the_results": {"notes": ["VASP then ran HSE06 on three of the defect's structures and on the perfect cell, with the atoms held. Those are the states that were stable in r²SCAN or might become so, with any other spin that lay lowest in PBEsol but that neither of the two could hold, and the hybrid hasn't tested any other charge. The valence-band top is the perfect cell's highest level, moved by r²SCAN's step from its k-point to the true top, and the gap of 5.7 eV is HSE06's by our DFT code.", "As the Fermi level rises through the gap, the defect's charge goes from +1 to −1. (+1/−1) lies 4.10 eV above the valence-band top and 1.61 eV below the conduction-band bottom. It takes more than one electron at once (negative U), and there the charge 0 lies 0.19 eV higher.", "Counting from the valence-band top, the study from r²SCAN's energies, in the same gap, has (+1/−1) at 3.96 eV.", "At a charge of +1, it has 6 O at 2.02 to 2.18 Å, where Sc had 6 O at 2.02 to 2.19 Å. At a charge of −1, it has 6 O at 1.87 to 2.29 Å, where Sc had 6 O at 2.02 to 2.19 Å, and lies 0.3 Å off the site, and one Se atom has moved 1.0 Å away from the defect's site.", "HSE06 often makes so wide a gap too narrow, by a few tenths of an eV or, in the widest, by over 2 eV, so levels may lie further from one edge or both than is given, and one just inside the true gap may be missed."], "on_the_method": {"known_error": "Twenty donors' levels were 0.13 eV from measured ones on average, but the eight deeper than 0.1 eV were 0.3 off and the worst 1.2."}}, "run_times": {"this_property": ["Our DFT code, r²SCAN single point (28 atoms, 3×3×3 k-mesh): 9 s on 4 vCPUs (Intel Xeon 6975P-C).", "Our DFT code, HSE06 single point with band energies (28 atoms, 3×3×3 k-mesh, bands at 1 k-point): 2.0 min on 16 vCPUs (Intel Xeon).", "Our DFT code, r²SCAN single point with band energies (28 atoms, 4×4×4 k-mesh, bands at 4 k-points): 30 s on 4 vCPUs (Intel Xeon).", "Our DFT code, r²SCAN DFPT Γ-point phonons, permittivity and Born charges with their ground state (28 atoms, 3×3×3 k-mesh, further k-points of its own for the field's response): 78 s on 16 vCPUs (AMD EPYC).", "pydefect, finite-size charge corrections, 13 runs: 2 to 4 s each on 4 vCPUs (AMD EPYC), summing to 30 s.", "Its runs, timed or not, include those on the perfect crystal, and the semilocal search for the defect's structures."]}}